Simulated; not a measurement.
{"formula": "Zr3Ru2RhGa3", "space_group": "P-62m", "property": "Mössbauer parameters", "of": {"nucleus": "99Ru"}, "method": {"name": "r²SCAN", "program": "dft", "known_error": "In our tests its isomer shifts missed 11 measured ones by 0.06 mm/s on average, of a range of 1.9."}, "notes": ["The parameters are for atoms at rest. Velocities are for the γ ray of 89.4 keV. The coupling is eQVzz, for the excited level's tabulated quadrupole moment Q of +231 mb (Stone, IAEA, INDC(NDS)-0833, 2021).", "The isomer shift is against Ru metal, from the density at the nucleus by a straight line that is fitted to the measured shifts of 11 sites. Four of those are complex ions, which we calculated in salts of our own choice. We haven't compared this nucleus's calculated couplings with measured ones."], "structure": {"cell": {"a": 7.234, "c": 3.346}, "sites": [["Zr", "3f", 0.3998, 0, 0], ["Ru", "2d", "1/3", "2/3", 0.5], ["Rh", "1a", 0, 0, 0], ["Ga", "3g", 0.7315, 0, 0.5]], "relaxed_in": "r²SCAN", "starting_structure": "a calculated one from the Open Quantum Materials Database"}, "values": {"sites": {"Ru": {"isomer_shift_mm_per_s": 0.01, "quadrupole_coupling_mm_per_s": 0.75, "Vzz_1e21_V_per_m2": 9.69, "asymmetry": 0, "Vzz_axis": "along c"}}}, "ground_state": {"method": "r²SCAN", "program": "dft", "energy_above_hull_meV_per_atom": 41, "magnetic_order": "none"}, "notes_on_the_results": {"notes": ["By Löwdin's projections, Ru's d orbitals hold 7.44 electrons, and dxy + dx²−y² − (dxz + dyz)/2 − dz² is +0.04, with z along the axis of Vzz. These counts move charge from anions to cations, so they compare only between sites with like neighbours, and to about 0.03 electron. A positive imbalance makes Vzz more positive, but uneven p orbitals, which aren't counted, often outweigh it."]}, "run_times": {"this_property": ["r²SCAN single point with electric field gradients (9 atoms, 3,456 k-points): 22 s on 16 vCPUs (AMD EPYC).", "r²SCAN single point with electric field gradients (9 atoms, 1,539 k-points): 37 s on 4 vCPUs (AMD EPYC).", "r²SCAN single point (9 atoms, 735 k-points): 27 s on 4 vCPUs (AMD EPYC).", "Together these used 10 vCPU-minutes."]}}